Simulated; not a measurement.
{"material": "amorphous SiO₂/largely crystalline HfO₂ with an oxide layer of 75% Th and 25% Ge", "family": "dipole layers between amorphous silica and largely crystalline hafnia", "design": {"dopant": "Ge", "codopant": "Th", "share": 75}, "added_cations_1e14_per_cm2": {"Ge": 1.81, "Th": 5.44}, "method": "Learned potentials made this structure. NEP89 quenched the two films, and PET-MAD relaxed them, and then, with every mass set to 25 u, melted the middle of the stack at 5000 K, held it at 3200 K for 4.5 ps, cooled it to 1400 K in 9 ps and then to 100 K, and relaxed it. r²SCAN at 500 eV (PAW, Γ point, dipole correction) then relaxed it for up to 12 steps, towards 0.12 eV/Å. Atoms tagged 0 stayed where the potentials put them, and those tagged 2 moved as one body. The undoped stacks' and crystalline oxides' values were calculated beforehand in the DFT code, with the same PAW files. A threshold shift is the vacuum step of a blank, which is the same stack with a layer of HfO₂, less this stack's.", "check_against_measurements": "This method missed its check: for six elements, differences between mean shifts were 0.32 V off, where 0.25 was allowed and predicting no change gives 0.44. That supports a large change's direction, and not its size. The other quantities are unchecked. No measured shift was compared for Ge. No measured shift was compared for Th.", "limits": "There is no silicon channel, gate metal or fixed charge, and the layer was put at the interface by hand. The potentials have no explicit long-range electrostatics. PET-MAD's energies favour large dipoles more than r²SCAN's do, so it probably exaggerates differences between layers. The slab's free faces can set its gap. The melt's height is fixed by an assumed volume for each oxide, which the added thickness mostly repeats.", "note": "This is one small glass. Its step scatters from glass to glass by 0.6 to 1.2 V, depending on the layer, so only the mean of many is a prediction. A state's shares are as the DFT code divides it among the atoms, and another division would give other shares.", "zero_of_the_shifts": "The blank only adds HfO₂ to HfO₂, which should shift nothing, yet its vacuum step lies 0.26 ± 0.05 V from that of the stack with no layer, for an unknown cause. So the zero of these shifts is unsure by about that much, and those from the blank were mostly more negative than the measured ones.", "threshold_shift_of_all_cells_V": {"mean": -0.305, "standard_error": 0.062, "cells": 126, "mean_from_the_stack_with_no_layer": -0.036}, "r2SCAN": {"vacuum_step_hafnia_less_silica_eV": 0.189, "slab_gap_eV": 3.708, "highest_filled_state_shares": {"O": 0.96, "Si": 0.0, "Hf": 0.04, "Th": 0.0, "Ge": 0.0}, "lowest_empty_state_shares": {"O": 0.63, "Si": 0.13, "Hf": 0.01, "Th": 0.2, "Ge": 0.03}, "threshold_shift_V": -1.773, "largest_force_left_eV_per_angstrom": 0.082, "dopants": {"Ge": {"effective_coordination_number": 3.96, "oxygen_bond_angstrom": 1.762, "share_of_its_oxygens_on_Si": 0.5, "share_of_its_oxygens_on_Hf": 0.5}, "Th": {"effective_coordination_number": 5.49, "oxygen_bond_angstrom": 2.306, "share_of_its_oxygens_on_Si": 0.48, "share_of_its_oxygens_on_Hf": 0.39}}, "Si_O_Si_bridges": 41, "oxygens_on_one_Si": 14, "O_O_bonds": 0}, "structure_from_the_learned_potentials": {"cell_angstrom": [10.5, 10.5, 30.0], "elements": "O O Si O O O O Si O O O Si O O O Si O Si Si O O O O O O O Si O Si Si O O O Si O O Si O Si O Si O O O O Si O O Si O Si O O O O Si O O Si O O Si Si O O Si Si O Si Si O O O Hf O Hf O Hf Hf Hf Hf Hf O O O O O Hf O O O O O O O Hf O Hf O Hf O Hf O O Hf O Hf O Hf O O O Hf O O O O Hf O O O O O Hf O Hf Hf O O O Hf O Hf O O O O Hf O Hf O O O O Th Th O Th O O O Ge O O O Th Th O O O O Th O O O Ge O O", "tags": "011101100111100111110100110110010101000001100110000011000111101100001101111222121222221211121211222122211122121111222122121211211211111122222121111111111111111111111111", "positions_angstrom": [[8.967, 6.445, 8.461], [7.168, 9.809, 12.364], [1.648, 1.867, 11.09], [5.005, 6.554, 10.211], [9.405, 0.626, 8.347], [3.214, 7.631, 11.818], [9.248, 4.7, 10.593], [9.169, 3.607, 6.592], [5.308, 5.463, 5.633], [7.229, 7.017, 20.671], [6.12, 1.542, 11.273], [5.533, 9.178, 16.26], [5.991, 5.941, 15.489], [7.286, 8.563, 8.225], [1.901, 3.538, 7.874], [2.414, 0.763, 13.544], [8.641, 0.694, 10.767], [2.022, 4.317, 9.25], [9.761, 0.068, 9.796], [2.724, 9.484, 9.957], [4.008, 9.13, 7.714], [3.601, 4.677, 9.364], [6.119, 5.39, 8.066], [0.86, 5.498, 9.134], [3.456, 5.137, 12.07], [7.968, 1.721, 13.067], [3.455, 10.267, 8.709], [7.79, 4.312, 12.976], [3.201, 9.21, 11.486], [6.698, 5.622, 6.514], [3.082, 10.198, 5.552], [0.671, 0.767, 10.371], [2.336, 0.606, 7.885], [7.468, 0.784, 11.863], [7.866, 4.524, 6.167], [3.267, 1.595, 11.141], [9.377, 0.523, 6.72], [7.292, 7.122, 6.158], [1.704, 3.716, 6.271], [3.676, 7.601, 5.418], [1.979, 0.696, 6.291], [3.908, 1.282, 13.857], [2.302, 9.85, 12.696], [3.804, 6.419, 7.598], [4.608, 0.813, 9.232], [4.979, 6.824, 14.586], [6.001, 2.846, 14.525], [8.884, 2.026, 6.268], [8.414, 7.812, 9.135], [9.402, 3.874, 8.177], [4.685, 5.792, 8.789], [0.396, 0.261, 6.143], [1.509, 3.356, 10.471], [3.421, 6.557, 14.759], [2.661, 4.949, 5.709], [9.754, 5.168, 9.082], [0.123, 4.007, 5.91], [0.882, 6.851, 14.883], [7.532, 2.998, 13.973], [5.427, 6.675, 12.927], [7.797, 7.473, 10.59], [7.172, 8.71, 6.591], [9.208, 4.77, 12.236], [8.54, 2.882, 15.232], [8.358, 9.813, 6.222], [4.127, 9.036, 6.097], [3.829, 6.07, 6.015], [2.122, 2.226, 5.715], [4.328, 6.403, 11.695], [4.718, 0.912, 10.845], [5.762, 9.239, 5.925], [9.634, 8.935, 9.577], [0.26, 9.763, 20.831], [7.403, 3.297, 19.223], [5.72, 0.29, 15.774], [3.854, 9.497, 23.047], [0.352, 5.616, 24.527], [2.101, 1.661, 24.15], [3.715, 8.616, 19.123], [7.349, 4.253, 23.057], [5.556, 5.689, 20.461], [2.102, 6.913, 24.155], [9.092, 5.663, 22.575], [7.354, 8.061, 24.582], [9.09, 0.413, 22.564], [0.352, 8.059, 24.578], [4.019, 1.716, 20.052], [0.351, 4.25, 23.052], [2.111, 4.538, 18.871], [5.438, 3.988, 19.291], [8.924, 9.876, 18.765], [5.604, 8.383, 22.766], [0.449, 8.063, 17.161], [2.1, 5.662, 22.572], [2.137, 7.161, 18.77], [0.348, 8.41, 19.187], [7.349, 2.808, 24.579], [7.351, 9.499, 23.047], [9.098, 3.137, 22.763], [9.081, 5.94, 20.491], [9.101, 8.383, 22.763], [0.35, 9.498, 23.048], [7.346, 0.366, 24.521], [0.445, 4.502, 20.878], [7.362, 8.382, 19.171], [2.031, 9.756, 18.946], [9.097, 1.662, 24.149], [5.6, 3.136, 22.766], [2.107, 0.707, 20.36], [5.603, 5.665, 22.573], [0.465, 3.846, 17.029], [7.454, 9.721, 20.867], [0.316, 3.295, 19.157], [0.426, 7.012, 20.66], [3.853, 0.363, 24.52], [2.103, 3.134, 22.76], [0.352, 2.806, 24.572], [9.093, 0.646, 20.445], [5.599, 0.414, 22.562], [3.852, 8.058, 24.577], [7.358, 4.53, 20.922], [2.102, 8.383, 22.763], [4.061, 4.983, 17.251], [5.603, 6.912, 24.16], [4.214, 8.748, 17.074], [3.693, 3.128, 18.529], [5.599, 1.659, 24.15], [1.939, 2.03, 18.733], [0.304, 1.798, 20.615], [0.343, 0.366, 24.52], [5.716, 0.602, 20.394], [10.386, 3.962, 13.03], [2.19, 5.848, 20.477], [7.397, 1.816, 20.764], [6.986, 4.032, 17.288], [3.996, 2.322, 16.668], [7.348, 5.616, 24.537], [9.1, 6.914, 24.159], [3.848, 2.806, 24.579], [3.852, 4.25, 23.054], [2.098, 0.411, 22.567], [9.029, 8.741, 14.222], [3.851, 5.616, 24.529], [3.742, 9.818, 20.894], [0.286, 2.656, 15.193], [0.348, 9.085, 15.32], [4.009, 7.056, 20.41], [1.919, 5.805, 16.744], [9.085, 2.022, 18.677], [5.576, 9.444, 19.213], [9.579, 6.316, 12.598], [4.831, 1.763, 15.278], [1.884, 4.271, 14.867], [6.07, 6.554, 18.448], [9.095, 7.322, 18.967], [7.751, 7.783, 12.777], [7.929, 0.776, 17.021], [6.418, 1.461, 18.519], [9.108, 4.518, 19.089], [6.979, 9.028, 17.027], [1.421, 1.814, 12.725], [1.568, 5.652, 13.213], [4.644, 9.93, 11.546], [5.516, 8.366, 14.817], [1.639, 0.589, 14.925], [5.828, 5.312, 17.169], [9.867, 0.56, 16.086], [3.764, 4.59, 20.998]]}, "structure_after_r2SCAN": {"cell_angstrom": [10.5, 10.5, 30.0], "elements": "O O Si O O O O Si O O O Si O O O Si O Si Si O O O O O O O Si O Si Si O O O Si O O Si O Si O Si O O O O Si O O Si O Si O O O O Si O O Si O O Si Si O O Si Si O Si Si O O O Hf O Hf O Hf Hf Hf Hf Hf O O O O O Hf O O O O O O O Hf O Hf O Hf O Hf O O Hf O Hf O Hf O O O Hf O O O O Hf O O O O O Hf O Hf Hf O O O Hf O Hf O O O O Hf O Hf O O O O Th Th O Th O O O Ge O O O Th Th O O O O Th O O O Ge O O", "tags": "011101100111100111110100110110010101000001100110000011000111101100001101111222121222221211121211222122211122121111222122121211211211111122222121111111111111111111111111", "positions_angstrom": [[8.967, 6.445, 8.461], [7.068, 9.885, 12.296], [1.605, 1.892, 11.054], [4.969, 6.639, 10.147], [9.405, 0.626, 8.347], [3.167, 7.697, 11.778], [9.231, 4.712, 10.562], [9.169, 3.607, 6.592], [5.308, 5.463, 5.633], [7.227, 7.351, 20.457], [6.086, 1.638, 11.24], [5.528, 9.428, 16.065], [6.037, 6.22, 15.324], [7.286, 8.563, 8.225], [1.901, 3.538, 7.874], [2.469, 0.914, 13.495], [8.605, 0.736, 10.752], [2.027, 4.327, 9.244], [9.725, 0.081, 9.807], [2.703, 9.512, 9.956], [4.008, 9.13, 7.714], [3.613, 4.664, 9.347], [6.119, 5.39, 8.066], [0.86, 5.498, 9.134], [3.465, 5.211, 11.98], [7.919, 1.803, 13.041], [3.455, 10.267, 8.709], [7.776, 4.418, 12.891], [3.176, 9.283, 11.493], [6.698, 5.622, 6.514], [3.082, 10.198, 5.552], [0.638, 0.769, 10.371], [2.336, 0.606, 7.885], [7.419, 0.857, 11.841], [7.866, 4.524, 6.167], [3.219, 1.628, 11.082], [9.377, 0.523, 6.72], [7.292, 7.122, 6.158], [1.704, 3.716, 6.271], [3.676, 7.601, 5.418], [1.979, 0.696, 6.291], [3.946, 1.52, 13.674], [2.313, 9.942, 12.728], [3.804, 6.419, 7.598], [4.608, 0.813, 9.232], [4.976, 7.059, 14.447], [5.998, 3.073, 14.442], [8.884, 2.026, 6.268], [8.414, 7.812, 9.135], [9.402, 3.874, 8.177], [4.685, 5.792, 8.789], [0.396, 0.261, 6.143], [1.47, 3.376, 10.44], [3.432, 6.774, 14.62], [2.661, 4.949, 5.709], [9.754, 5.168, 9.082], [0.123, 4.007, 5.91], [0.908, 7.103, 14.666], [7.528, 3.13, 13.904], [5.42, 6.829, 12.814], [7.756, 7.466, 10.558], [7.172, 8.71, 6.591], [9.203, 4.842, 12.19], [8.553, 3.03, 15.144], [8.358, 9.813, 6.222], [4.127, 9.036, 6.097], [3.829, 6.07, 6.015], [2.122, 2.226, 5.715], [4.318, 6.492, 11.634], [4.696, 0.972, 10.837], [5.762, 9.239, 5.925], [9.618, 8.943, 9.592], [0.261, 10.098, 20.595], [7.412, 3.614, 19.004], [5.684, 0.536, 15.613], [3.847, 9.847, 22.81], [0.345, 5.966, 24.29], [2.094, 2.011, 23.914], [3.706, 8.935, 18.912], [7.342, 4.603, 22.82], [5.556, 6.014, 20.237], [2.095, 7.263, 23.918], [9.085, 6.013, 22.339], [7.347, 8.411, 24.345], [9.083, 0.762, 22.327], [0.345, 8.409, 24.341], [4.012, 2.04, 19.843], [0.344, 4.6, 22.816], [2.097, 4.862, 18.664], [5.458, 4.301, 19.07], [8.93, 10.177, 18.545], [5.598, 8.733, 22.53], [0.471, 8.327, 16.94], [2.094, 6.012, 22.335], [2.141, 7.478, 18.558], [0.332, 8.734, 18.959], [7.342, 3.158, 24.343], [7.344, 9.849, 22.81], [9.091, 3.487, 22.527], [9.072, 6.269, 20.264], [9.094, 8.733, 22.526], [0.344, 9.848, 22.812], [7.339, 0.716, 24.285], [0.436, 4.848, 20.654], [7.354, 8.686, 18.954], [2.021, 10.079, 18.711], [9.09, 2.012, 23.913], [5.593, 3.486, 22.529], [2.094, 1.026, 20.131], [5.596, 6.015, 22.337], [0.438, 4.185, 16.857], [7.446, 10.056, 20.631], [0.307, 3.624, 18.961], [0.416, 7.355, 20.428], [3.846, 0.713, 24.283], [2.096, 3.483, 22.524], [0.345, 3.156, 24.336], [9.092, 0.971, 20.222], [5.592, 0.763, 22.325], [3.845, 8.408, 24.341], [7.356, 4.867, 20.685], [2.095, 8.733, 22.526], [4.077, 5.261, 17.061], [5.596, 7.262, 23.923], [4.204, 8.994, 16.863], [3.681, 3.459, 18.362], [5.592, 2.009, 23.913], [1.924, 2.352, 18.519], [0.29, 2.133, 20.404], [0.336, 0.716, 24.283], [5.715, 0.915, 20.156], [10.384, 4.04, 12.963], [2.186, 6.187, 20.258], [7.397, 2.143, 20.532], [7.005, 4.315, 17.066], [3.941, 2.588, 16.508], [7.341, 5.966, 24.301], [9.093, 7.263, 23.922], [3.841, 3.155, 24.343], [3.845, 4.6, 22.817], [2.092, 0.76, 22.33], [9.189, 8.992, 13.854], [3.844, 5.965, 24.292], [3.734, 10.151, 20.653], [0.349, 2.857, 15.134], [0.398, 9.338, 15.096], [4.013, 7.383, 20.19], [1.912, 6.108, 16.574], [9.092, 2.328, 18.434], [5.57, 9.751, 18.981], [9.58, 6.391, 12.502], [4.797, 2.009, 15.151], [1.882, 4.506, 14.737], [6.073, 6.853, 18.239], [9.087, 7.631, 18.733], [7.764, 7.888, 12.731], [7.938, 1.054, 16.827], [6.424, 1.75, 18.293], [9.103, 4.836, 18.873], [6.982, 9.274, 16.799], [1.383, 1.868, 12.683], [1.552, 5.818, 13.066], [4.612, 10.0, 11.548], [5.495, 8.613, 14.621], [1.804, 0.801, 14.931], [5.838, 5.583, 16.994], [9.884, 0.766, 15.839], [3.756, 4.907, 20.742]]}, "run_times": ["melt and quench of 2 cells with the learned potential PET-MAD, 64 runs (168 atoms): 3,576 to 6,918 s each on 4 vCPUs (AMD EPYC, Intel Xeon).", "r²SCAN relaxation, 127 runs (168 atoms): 183 to 1,219 s each on 16 vCPUs (AMD EPYC, Intel Xeon).", "HSE06 single point, 4 runs (168 atoms): 518 to 1,259 s each on 16 vCPUs (AMD EPYC, Intel Xeon)."]}